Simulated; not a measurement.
{"formula": "SnGeO4", "space_group": "Cmmm", "property": "point defect", "of": {"defect": "O vacancy", "site": ["O", "4i", 0, 0.3166, 0]}, "method": {"name": "HSE06 supercell at one k-point, with the atoms held where r²SCAN left them after a search in PBEsol, and corrected for its size", "program": "VASP 6.6.1, with our DFT code for the band gap and the permittivities, and pydefect 0.10.1 for the correction", "known_error": "Seven anion vacancies' levels were 0.5 eV from measured ones on average."}, "notes": ["VASP then ran HSE06 on four of the defect's structures and on the perfect cell, with the atoms held. Those are the states that were stable in r²SCAN or might become so, and the hybrid hasn't tested any other charge. The valence-band top is the perfect cell's highest level, moved by r²SCAN's step from its k-point to the true top, and the gap of 3.0 eV is HSE06's by our DFT code. These values leave out spin–orbit coupling, which hardly changes the ground state's gap.", "The remaining notes are on the crystal's structure and ground state.", "The gap of an oxide of Zn, Cd, In or tetravalent Sn in r²SCAN is often half the real one."], "caution": "Some of these results are doubtful; see the notes after them.", "structure": {"cell": {"a": 6.428, "b": 6.545, "c": 3.043}, "sites": [["Sn", "2a", 0, 0, 0], ["Ge", "2c", 0.5, 0, 0.5], ["O", "4h", 0.2084, 0, 0.5], ["O", "4i", 0, 0.3166, 0]], "relaxed_in": "r²SCAN", "starting_structure": "a calculated one from the Open Quantum Materials Database"}, "values": {"host_band_gap_eV": 2.97, "stable_charges": null, "transition_levels": [{"charges": "+2/0", "above_valence_band_eV": null, "below_conduction_band_eV": null}]}, "ground_state": {"method": "r²SCAN", "program": "our DFT code", "energy_above_hull_meV_per_atom": 51, "magnetic_order": "none"}, "notes_on_the_results": {"notes": ["Charges from +2 to 0 were calculated, in a supercell of 78 atoms whose images lie 9.7 Å apart. There, at one mean-value k-point, away from Γ, VASP relaxed eight defect structures with PBEsol, and then, with r²SCAN, the best at each charge that the defect held. A relaxation stops, often at its first step in the second functional, once it is predicted to gain under 4 meV more in the first or 8 meV in the second, and that gain is counted. One that runs out of steps may have up to 50 meV left. The size correction (after Kumagai and Oba) uses a static permittivity of 11.7 to 13.8 by axis. Of two sites it is on the one that is lowest at a charge of +2, by 0.95 eV in PBEsol. Its other charges were started only there, and on another site its levels may differ.", "As the Fermi level rises through the gap, the defect's charge seems to go from +2 to 0. (+2/0) isn't settled: at a charge of +1, the study in r²SCAN, with self-interaction taken out, traps its electron, and the hybrid binds it less than that study does, and by under 0.6 eV if at all, on a structure from that study. Whatever that state's energy, the charges +2 and 0 cross 2.73 eV above the valence-band top and 0.24 eV below the conduction-band bottom. The charge of 0 may not be stable at all, since the state at a charge of +1 may lie lower. No negative state was found to be stable in the gap.", "Counting from the valence-band top, the study from r²SCAN's energies, in the same gap, has (+2/+1) at 2.60 eV; (+1/0) unsettled at 2.71 eV. That study's energy at a charge of +1 isn't plain r²SCAN's, whose self-interaction tends to spread a carrier. The trapped electron's energy is taken from its orbital, as calculated in the same structure without that carrier. Not all of that study's levels are settled.", "At a charge of +2, its 2 nearest Ge (at first 1.94 Å away) move about 0.3 Å outwards, and its nearest Sn (at first 2.07 Å away) moves about 0.25 Å outwards. At a charge of 0, its 2 nearest Ge (at first 1.94 Å away) move about 0.15 Å outwards, and its nearest Sn (at first 2.07 Å away) moves about 0.7 Å inwards.", "With self-interaction taken out, the study in r²SCAN traps an electron 0.37 eV from the conduction-band bottom, at a charge of +1. Methods can differ by half an eV or more on such a carrier, even on one structure.", "No run was made at a negative charge, since the search stops where PBEsol shows no level of the defect's own for more electrons, so such a state isn't ruled out.", "These further numbers aren't settled. A state at a charge of +1 isn't counted, since a carrier is bound less than in r²SCAN with its self-interaction taken out. If it is counted, then by HSE06's own states, at +2, +1 and 0, (+2/+1) lies 0.03 eV inside the conduction band.", "HSE06 often makes so wide a gap too narrow, by a few tenths of an eV or, in the widest, by over 2 eV, so levels may lie further from one edge or both than is given, and one just inside the true gap may be missed."]}, "run_times": {"this_property": ["Our DFT code, r²SCAN single point (6 atoms, 128 k-points): 4 s on 4 vCPUs (Intel Xeon 6975P-C).", "Our DFT code, HSE06 single point (6 atoms, 128 k-points): 8 s on 16 vCPUs (Intel Xeon).", "Our DFT code, r²SCAN single point with band energies (6 atoms, 432 k-points, bands at 4 k-points): 6 s on 4 vCPUs (Intel Xeon 6975P-C).", "Our DFT code, r²SCAN DFPT Γ-point phonons, permittivity and Born charges with their ground state (6 atoms, 216 k-points, further k-points of its own for the field's response): 48 s on 4 vCPUs (Intel Xeon 6975P-C).", "pydefect, finite-size charge corrections, 16 runs: 2 to 4 s each on 4 vCPUs, summing to 43 s.", "Its runs, timed or not, include those on the perfect crystal, and the semilocal search for the defect's structures."]}}